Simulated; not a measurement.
{"material": "TiN(001) on Ta-ended Ta₂N(0001) (ε-Fe₂N structure)", "family": "metal films on conducting carbides and nitrides", "design": {"metal": "TiN(001)", "substrate": "Ta2N(0001):Ta"}, "interface": "TiN(001) on Ta-ended Ta₂N(0001) (ε-Fe₂N structure)", "metal_structure": "rock salt", "model": "A clean film on a clean face, at 0 K. It is strained to a common cell with at least six of its atoms to a layer, and never to a smaller one or a multiple of that, even where the two lattices match, so it usually meets the face at many different sites. The work of adhesion is the work to part them, or twice the metal's surface energy if that is less. The contact angle follows from it by the Young–Dupré equation.", "method": "r²SCAN+rVV10 with PAW at 450 eV, in the DFT code. The learned potential PET-MAD searched for the face's reconstruction and the film's placing, and DFT relaxed the lowest that it found, with the ceramic's lower half held and the film's outer layers rigid. There is no dipole correction. The metal's surface energy is for the film's own strain, by r²SCAN+rVV10, with its own PAW datasets and a smooth cutoff centred on 510 eV. The crystal was strained in the plane as the film is, and its planes' spacing was relaxed. A slab of eight such planes, with one cell in the plane and so no room to reconstruct, was relaxed, and counted from that crystal. With no strain that method gives 1.77 J/m², against 1.78 at 450 eV in the DFT code. Each material's crystal, the ceramic's surface energy and an insulator's band edges were calculated once beforehand, and aren't among this design's timed runs. The crystals and edges are from the DFT code, and a surface energy whose method isn't given above is from the DFT code.", "check_against_measurements": {"summary": "The work of adhesion was compared with published wetting, mostly read at second hand (Samsonov 1980, Xiao 1996, Nicholas 1998, Frage 2002, and others). Nearly all is of liquid drops, whose works were divided by 0.78, the median ratio of the liquids' measured tensions to the calculated surface energies. Only six pairs on these crystals were scored, too few for a verdict. Changes between Ag, Cu, Co and Ni on TiN were 0.89 J/m² off, against 1.68 for predicting none. The one change of substrate was 2.7 J/m² off, against a single doubtful angle for Co on ZrN, so the least change is supported only for a change of metal. On TiN and TiC, Ag, Cu, Co and Sn came out 0.5 to 1.2 J/m² too high. Pairs that reacted in the laboratory or were disputed were left out, though some are allowed here, such as Co on TiC. The angle was not scored, and the height is unchecked. Those six are all on the rock salt structure. Two that were found later, Cu on Mo₂C and Ag on Ti₂SnC, were missed by 0.1 and 0.2 J/m². The second was calculated to wet fully, so its value is just twice silver's surface energy. The other structures are unchecked, as are films of Sb, Bi and compounds.", "properties": {"work of adhesion": {"bar": "missed, with an error in a change of 1.30 J/m² where at most 0.45 was allowed, on 4 independent changes where 8 were needed", "least_change_taken_as_resolved": "1.5 J/m²"}}}, "warnings": ["This face's ending names its highest atoms, or an ionic crystal's highest cation, which needn't make up its whole outer plane.", "The film is perfectly ordered, and none of its elements is let gather at a face. Its contact angle is only formal."], "caution": "Some of these results are doubtful; see the notes after them.", "work_of_adhesion_J_per_m2": 2.94, "work_to_part_J_per_m2": 3.35, "work_to_part_before_sides_relax_J_per_m2": 4.91, "work_to_part_by_PET_MAD_J_per_m2": 2.77, "given_back_as_sides_relax_J_per_m2": {"film": 0.41, "ceramic": 1.15}, "contact_angle_degrees": 0, "metal_surface_energy_J_per_m2": 1.47, "ceramic_surface_energy_mean_of_both_faces_J_per_m2": 3.24, "first_layer_above_highest_ceramic_atom_angstrom": 2.03, "first_layer_to_nearest_ceramic_atom": {"N–Ta": {"least_angstrom": 2.16, "mean_angstrom": 2.29, "film_atoms": 15, "film_atoms_near_the_least": 15, "near_means_within_angstrom": 0.35}, "N–N": {"least_angstrom": 3.79, "mean_angstrom": 4.14, "film_atoms": 15, "film_atoms_near_the_least": 9, "near_means_within_angstrom": 0.35}, "Ti–Ta": {"least_angstrom": 2.64, "mean_angstrom": 2.8, "film_atoms": 15, "film_atoms_near_the_least": 15, "near_means_within_angstrom": 0.35}, "Ti–N": {"least_angstrom": 3.67, "mean_angstrom": 4.13, "film_atoms": 15, "film_atoms_near_the_least": 6, "near_means_within_angstrom": 0.35}}, "in_the_top_angstrom_of_a_cell_of_the_bare_face": "3 Ta", "area_angstrom2": 120.7, "film_principal_strains": [-0.0322, -0.0687], "angle_as_laid_between_film_shortest_in_plane_bond_and_face_shortest_repeat_degrees": 4.3, "k_mesh": [3, 2, 1], "crystals": ["Ta₂N is indexed in P-31m, with a = 5.279 Å, c = 4.921 Å, as DFT relaxed it. It started from the Materials Project's entry mp-1079438, which PET-MAD relaxed first."], "structure_relaxed_by_PET_MAD": {"cell_angstrom": [[7.918, 4.572, 0.0], [-10.558, 9.143, 0.0], [0.0, 0.0, 28.16]], "elements": ["Ta", "Ta", "Ta", "Ta", "Ta", "Ta", "Ta", "Ta", "Ta", "Ta", "Ta", "Ta", "Ta", "Ta", "Ta", "N", "N", "N", "N", "N", "Ta", "Ta", "Ta", "Ta", "Ta", "Ta", "Ta", "Ta", "Ta", "Ta", "Ta", "Ta", "Ta", "Ta", "Ta", "N", "N", "N", "N", "N", "N", "N", "N", "N", "N", "Ta", "Ta", "Ta", "Ta", "Ta", "Ta", "Ta", "Ta", "Ta", "Ta", "Ta", "Ta", "Ta", "Ta", "Ta", "N", "N", "N", "N", "N", "Ta", "Ta", "Ta", "Ta", "Ta", "Ta", "Ta", "Ta", "Ta", "Ta", "Ta", "Ta", "Ta", "Ta", "Ta", "N", "N", "N", "N", "N", "N", "N", "N", "N", "N", "Ti", "Ti", "Ti", "Ti", "Ti", "Ti", "Ti", "Ti", "Ti", "Ti", "Ti", "Ti", "Ti", "Ti", "Ti", "N", "N", "N", "N", "N", "N", "N", "N", "N", "N", "N", "N", "N", "N", "N", "Ti", "Ti", "Ti", "Ti", "Ti", "Ti", "Ti", "Ti", "Ti", "Ti", "Ti", "Ti", "Ti", "Ti", "Ti", "N", "N", "N", "N", "N", "N", "N", "N", "N", "N", "N", "N", "N", "N", "N", "Ti", "Ti", "Ti", "Ti", "Ti", "Ti", "Ti", "Ti", "Ti", "Ti", "Ti", "Ti", "Ti", "Ti", "Ti", "N", "N", "N", "N", "N", "N", "N", "N", "N", "N", "N", "N", "N", "N", "N", "Ti", "Ti", "Ti", "Ti", "Ti", "Ti", "Ti", "Ti", "Ti", "Ti", "Ti", "Ti", "Ti", "Ti", "Ti", "N", "N", "N", "N", "N", "N", "N", "N", "N", "N", "N", "N", "N", "N", "N"], "positions_angstrom": [[-3.684, 5.505, 13.975], [0.191, 1.577, 14.044], [0.54, 5.688, 13.983], [-1.64, 10.899, 13.894], [-6.048, 10.742, 13.942], [-1.547, 7.531, 13.915], [2.359, 3.438, 14.042], [2.633, 7.61, 13.976], [-5.947, 7.302, 13.923], [-3.809, 12.739, 13.871], [-3.775, 9.134, 14.063], [-1.54, 3.704, 14.014], [0.652, 9.37, 14.19], [-8.308, 8.911, 13.865], [4.521, 5.493, 13.816], [-0.384, 9.169, 12.547], [2.846, 4.657, 12.52], [-2.727, 4.435, 12.467], [-5.25, 9.135, 12.589], [-10.413, 9.232, 12.545], [-4.362, 7.549, 11.443], [-1.791, 3.003, 11.31], [0.803, 7.63, 11.539], [-1.754, 12.278, 11.362], [3.654, 3.061, 11.414], [-1.756, 5.992, 11.467], [0.996, 1.55, 11.329], [3.466, 6.095, 11.254], [0.778, 10.694, 11.464], [-4.314, 10.725, 11.459], [-1.887, 9.14, 11.278], [0.937, 4.539, 11.41], [-4.462, 4.506, 11.345], [-6.918, 9.13, 11.398], [6.262, 4.671, 11.321], [-2.649, 7.551, 10.093], [0.006, 3.047, 10.1], [2.55, 7.638, 10.074], [-7.9, 7.634, 10.097], [5.334, 3.064, 10.106], [-5.328, 6.085, 10.144], [5.261, 6.087, 10.039], [0.004, 6.082, 10.134], [-2.645, 10.718, 10.068], [2.721, 1.54, 10.102], [-3.519, 6.095, 8.859], [-0.88, 1.523, 8.859], [1.76, 6.095, 8.859], [-0.88, 10.667, 8.859], [-6.158, 10.667, 8.859], [-0.879, 7.62, 8.859], [1.76, 3.049, 8.859], [-3.519, 3.049, 8.859], [-6.158, 7.62, 8.859], [-3.519, 12.192, 8.859], [-3.52, 9.143, 8.859], [-0.881, 4.572, 8.859], [1.759, 9.143, 8.859], [-8.799, 9.143, 8.859], [4.398, 4.572, 8.859], [0.0, 9.143, 7.675], [2.64, 4.571, 7.675], [-2.639, 4.571, 7.675], [-5.279, 9.143, 7.675], [-10.558, 9.143, 7.675], [-4.375, 7.578, 6.427], [-1.736, 3.007, 6.427], [0.904, 7.578, 6.427], [-1.736, 12.15, 6.427], [3.543, 3.007, 6.427], [-1.736, 6.136, 6.427], [0.903, 1.564, 6.427], [3.543, 6.136, 6.427], [-7.015, 6.136, 6.427], [-4.376, 10.707, 6.427], [-1.805, 9.143, 6.427], [0.834, 4.572, 6.427], [-4.445, 4.572, 6.427], [-7.084, 9.143, 6.427], [6.113, 4.572, 6.427], [-2.639, 7.62, 5.5], [0.001, 3.048, 5.5], [2.64, 7.62, 5.5], [-7.918, 7.62, 5.5], [-5.278, 12.191, 5.5], [-5.279, 6.095, 5.5], [5.279, 6.095, 5.5], [0.0, 6.095, 5.5], [-2.639, 10.667, 5.5], [-7.918, 10.667, 5.5], [-4.103, 15.048, 16.169], [-6.005, 12.891, 16.095], [-0.088, 15.348, 16.206], [-6.129, 16.924, 16.148], [-8.057, 14.76, 16.167], [-2.156, 17.24, 16.232], [-8.192, 18.785, 16.282], [-10.136, 16.603, 16.24], [-4.212, 19.112, 16.17], [-10.375, 20.582, 16.201], [-12.26, 18.432, 16.228], [-6.328, 20.918, 16.224], [-1.983, 13.211, 16.19], [-14.428, 20.232, 16.186], [-8.513, 22.702, 16.245], [-3.991, 13.048, 16.177], [-5.944, 10.936, 16.182], [-10.543, 22.539, 16.204], [-6.07, 14.894, 16.114], [-8.043, 12.764, 16.205], [-2.105, 15.227, 16.234], [-8.113, 16.759, 16.22], [-10.09, 14.644, 16.211], [-4.151, 17.096, 16.207], [-10.221, 18.59, 16.3], [-12.189, 16.488, 16.208], [-6.219, 18.944, 16.197], [-12.392, 20.382, 16.219], [-14.339, 18.286, 16.228], [-8.363, 20.757, 16.247], [-2.052, 15.231, 18.387], [-3.977, 13.089, 18.394], [-5.913, 10.969, 18.377], [-4.144, 17.068, 18.364], [-6.071, 14.919, 18.37], [-8.016, 12.791, 18.37], [-6.239, 18.901, 18.382], [-8.158, 16.753, 18.389], [-10.109, 14.627, 18.392], [-8.362, 20.733, 18.419], [-10.277, 18.589, 18.41], [-12.219, 16.458, 18.405], [-10.496, 22.551, 18.414], [-12.41, 20.41, 18.415], [-14.343, 18.287, 18.394], [-4.061, 15.076, 18.351], [-5.995, 12.943, 18.334], [-0.02, 15.384, 18.363], [-6.149, 16.91, 18.348], [-8.086, 14.772, 18.351], [-2.119, 17.216, 18.372], [-8.255, 18.743, 18.394], [-10.19, 16.606, 18.374], [-4.215, 19.05, 18.358], [-10.385, 20.571, 18.374], [-12.309, 18.435, 18.376], [-6.328, 20.88, 18.373], [-1.955, 13.247, 18.359], [-14.44, 20.26, 18.356], [-8.458, 22.707, 18.373], [-4.048, 15.082, 20.547], [-5.984, 12.949, 20.547], [-0.001, 15.387, 20.547], [-6.16, 16.911, 20.547], [-8.095, 14.778, 20.547], [-2.112, 17.216, 20.547], [-8.271, 18.74, 20.547], [-10.207, 16.606, 20.547], [-4.224, 19.044, 20.547], [-10.383, 20.568, 20.547], [-12.318, 18.435, 20.547], [-6.336, 20.873, 20.547], [-1.936, 13.254, 20.547], [-14.43, 20.264, 20.547], [-8.447, 22.702, 20.547], [-3.96, 13.101, 20.547], [-5.896, 10.968, 20.547], [-10.471, 22.55, 20.547], [-6.072, 14.93, 20.547], [-8.007, 12.796, 20.547], [-2.024, 15.235, 20.547], [-8.183, 16.759, 20.547], [-10.119, 14.625, 20.547], [-4.136, 17.063, 20.547], [-10.295, 18.587, 20.547], [-12.23, 16.454, 20.547], [-6.248, 18.892, 20.547], [-12.406, 20.416, 20.547], [-14.342, 18.283, 20.547], [-8.359, 20.721, 20.547], [-2.024, 15.235, 22.66], [-3.96, 13.101, 22.66], [-5.896, 10.968, 22.66], [-4.136, 17.063, 22.66], [-6.072, 14.93, 22.66], [-8.007, 12.796, 22.66], [-6.248, 18.892, 22.66], [-8.183, 16.759, 22.66], [-10.119, 14.625, 22.66], [-8.359, 20.721, 22.66], [-10.295, 18.587, 22.66], [-12.23, 16.454, 22.66], [-10.471, 22.55, 22.66], [-12.406, 20.416, 22.66], [-14.342, 18.282, 22.66], [-4.048, 15.082, 22.66], [-5.984, 12.949, 22.66], [-0.001, 15.387, 22.66], [-6.16, 16.911, 22.66], [-8.095, 14.778, 22.66], [-2.112, 17.216, 22.66], [-8.271, 18.74, 22.66], [-10.207, 16.606, 22.66], [-4.224, 19.044, 22.66], [-10.383, 20.568, 22.66], [-12.318, 18.435, 22.66], [-6.336, 20.873, 22.66], [-1.936, 13.254, 22.66], [-14.43, 20.264, 22.66], [-8.447, 22.702, 22.66]]}, "structure_relaxed_by_DFT": {"cell_angstrom": [[7.918, 4.572, 0.0], [-10.558, 9.143, 0.0], [0.0, 0.0, 28.16]], "elements": ["Ta", "Ta", "Ta", "Ta", "Ta", "Ta", "Ta", "Ta", "Ta", "Ta", "Ta", "Ta", "Ta", "Ta", "Ta", "N", "N", "N", "N", "N", "Ta", "Ta", "Ta", "Ta", "Ta", "Ta", "Ta", "Ta", "Ta", "Ta", "Ta", "Ta", "Ta", "Ta", "Ta", "N", "N", "N", "N", "N", "N", "N", "N", "N", "N", "Ta", "Ta", "Ta", "Ta", "Ta", "Ta", "Ta", "Ta", "Ta", "Ta", "Ta", "Ta", "Ta", "Ta", "Ta", "N", "N", "N", "N", "N", "Ta", "Ta", "Ta", "Ta", "Ta", "Ta", "Ta", "Ta", "Ta", "Ta", "Ta", "Ta", "Ta", "Ta", "Ta", "N", "N", "N", "N", "N", "N", "N", "N", "N", "N", "Ti", "Ti", "Ti", "Ti", "Ti", "Ti", "Ti", "Ti", "Ti", "Ti", "Ti", "Ti", "Ti", "Ti", "Ti", "N", "N", "N", "N", "N", "N", "N", "N", "N", "N", "N", "N", "N", "N", "N", "Ti", "Ti", "Ti", "Ti", "Ti", "Ti", "Ti", "Ti", "Ti", "Ti", "Ti", "Ti", "Ti", "Ti", "Ti", "N", "N", "N", "N", "N", "N", "N", "N", "N", "N", "N", "N", "N", "N", "N", "Ti", "Ti", "Ti", "Ti", "Ti", "Ti", "Ti", "Ti", "Ti", "Ti", "Ti", "Ti", "Ti", "Ti", "Ti", "N", "N", "N", "N", "N", "N", "N", "N", "N", "N", "N", "N", "N", "N", "N", "Ti", "Ti", "Ti", "Ti", "Ti", "Ti", "Ti", "Ti", "Ti", "Ti", "Ti", "Ti", "Ti", "Ti", "Ti", "N", "N", "N", "N", "N", "N", "N", "N", "N", "N", "N", "N", "N", "N", "N"], "positions_angstrom": [[-3.647, 5.539, 13.922], [0.124, 1.578, 14.008], [0.61, 5.77, 13.939], [-1.549, 10.835, 13.805], [-6.038, 10.75, 13.877], [-1.501, 7.53, 13.868], [2.32, 3.404, 13.985], [2.744, 7.609, 13.936], [-5.933, 7.332, 13.836], [-3.775, 12.667, 13.828], [-3.742, 9.15, 14.005], [-1.458, 3.799, 13.979], [0.757, 9.344, 14.129], [-8.362, 8.938, 13.778], [4.539, 5.398, 13.771], [-0.387, 9.186, 12.556], [2.794, 4.662, 12.508], [-2.713, 4.434, 12.426], [-5.244, 9.142, 12.555], [-10.418, 9.223, 12.54], [-4.36, 7.545, 11.426], [-1.789, 2.974, 11.328], [0.788, 7.622, 11.507], [-1.743, 12.284, 11.342], [3.632, 3.065, 11.406], [-1.756, 5.999, 11.458], [1.001, 1.569, 11.351], [3.462, 6.097, 11.27], [0.781, 10.694, 11.457], [-4.326, 10.728, 11.433], [-1.885, 9.145, 11.27], [0.884, 4.546, 11.406], [-4.496, 4.503, 11.379], [-6.928, 9.139, 11.365], [6.208, 4.657, 11.356], [-2.65, 7.546, 10.107], [0.005, 3.049, 10.111], [2.543, 7.638, 10.092], [-7.898, 7.625, 10.107], [5.328, 3.063, 10.122], [-5.324, 6.085, 10.154], [5.258, 6.077, 10.057], [-0.009, 6.088, 10.145], [-2.652, 10.717, 10.078], [2.709, 1.546, 10.11], [-3.519, 6.095, 8.859], [-0.88, 1.523, 8.859], [1.76, 6.095, 8.859], [-0.88, 10.667, 8.859], [-6.158, 10.667, 8.859], [-0.879, 7.62, 8.859], [1.76, 3.049, 8.859], [-3.519, 3.049, 8.859], [-6.158, 7.62, 8.859], [-3.519, 12.192, 8.859], [-3.52, 9.143, 8.859], [-0.881, 4.572, 8.859], [1.759, 9.143, 8.859], [-8.799, 9.143, 8.859], [4.398, 4.572, 8.859], [0.0, 9.143, 7.675], [2.64, 4.571, 7.675], [-2.639, 4.571, 7.675], [-5.279, 9.143, 7.675], [-10.558, 9.143, 7.675], [-4.375, 7.578, 6.427], [-1.736, 3.007, 6.427], [0.904, 7.578, 6.427], [-1.736, 12.15, 6.427], [3.543, 3.007, 6.427], [-1.736, 6.136, 6.427], [0.903, 1.564, 6.427], [3.543, 6.136, 6.427], [-7.015, 6.136, 6.427], [-4.376, 10.707, 6.427], [-1.805, 9.143, 6.427], [0.834, 4.572, 6.427], [-4.445, 4.572, 6.427], [-7.084, 9.143, 6.427], [6.113, 4.572, 6.427], [-2.639, 7.62, 5.5], [0.001, 3.048, 5.5], [2.64, 7.62, 5.5], [-7.918, 7.62, 5.5], [-5.278, 12.191, 5.5], [-5.279, 6.095, 5.5], [5.279, 6.095, 5.5], [0.0, 6.095, 5.5], [-2.639, 10.667, 5.5], [-7.918, 10.667, 5.5], [-4.076, 15.051, 16.12], [-5.976, 12.893, 16.054], [-0.056, 15.352, 16.154], [-6.096, 16.93, 16.103], [-8.026, 14.764, 16.132], [-2.122, 17.251, 16.192], [-8.163, 18.798, 16.23], [-10.112, 16.608, 16.182], [-4.185, 19.122, 16.135], [-10.343, 20.592, 16.138], [-12.215, 18.435, 16.183], [-6.302, 20.93, 16.185], [-1.952, 13.213, 16.125], [-14.383, 20.234, 16.148], [-8.495, 22.707, 16.175], [-3.966, 13.049, 16.161], [-5.914, 10.937, 16.139], [-10.52, 22.546, 16.168], [-6.034, 14.897, 16.094], [-8.021, 12.766, 16.162], [-2.08, 15.234, 16.203], [-8.076, 16.767, 16.204], [-10.054, 14.657, 16.189], [-4.124, 17.105, 16.171], [-10.181, 18.595, 16.254], [-12.164, 16.495, 16.173], [-6.196, 18.954, 16.177], [-12.355, 20.385, 16.175], [-14.314, 18.294, 16.171], [-8.332, 20.767, 16.208], [-2.029, 15.233, 18.293], [-3.946, 13.092, 18.309], [-5.884, 10.973, 18.278], [-4.117, 17.075, 18.285], [-6.047, 14.921, 18.299], [-7.986, 12.791, 18.282], [-6.203, 18.911, 18.319], [-8.126, 16.761, 18.297], [-10.076, 14.634, 18.311], [-8.332, 20.741, 18.336], [-10.242, 18.596, 18.326], [-12.189, 16.466, 18.324], [-10.47, 22.554, 18.317], [-12.375, 20.415, 18.331], [-14.318, 18.291, 18.287], [-4.035, 15.083, 18.312], [-5.967, 12.944, 18.296], [0.006, 15.386, 18.321], [-6.124, 16.915, 18.312], [-8.061, 14.778, 18.317], [-2.092, 17.22, 18.33], [-8.224, 18.75, 18.352], [-10.16, 16.614, 18.341], [-4.184, 19.057, 18.323], [-10.356, 20.576, 18.329], [-12.282, 18.442, 18.335], [-6.299, 20.889, 18.337], [-1.928, 13.252, 18.323], [-14.411, 20.262, 18.318], [-8.431, 22.714, 18.333], [-4.022, 15.087, 20.511], [-5.958, 12.954, 20.511], [0.025, 15.392, 20.511], [-6.134, 16.916, 20.511], [-8.069, 14.782, 20.511], [-2.086, 17.22, 20.511], [-8.245, 18.744, 20.511], [-10.181, 16.611, 20.511], [-4.198, 19.049, 20.511], [-10.357, 20.573, 20.511], [-12.292, 18.44, 20.511], [-6.309, 20.878, 20.511], [-1.91, 13.258, 20.511], [-14.404, 20.268, 20.511], [-8.421, 22.706, 20.511], [-3.934, 13.106, 20.511], [-5.87, 10.973, 20.511], [-10.445, 22.554, 20.511], [-6.046, 14.935, 20.511], [-7.981, 12.801, 20.511], [-1.998, 15.24, 20.511], [-8.157, 16.763, 20.511], [-10.093, 14.63, 20.511], [-4.11, 17.068, 20.511], [-10.269, 18.592, 20.511], [-12.204, 16.459, 20.511], [-6.221, 18.897, 20.511], [-12.38, 20.421, 20.511], [-14.316, 18.287, 20.511], [-8.333, 20.726, 20.511], [-1.998, 15.239, 22.624], [-3.934, 13.106, 22.624], [-5.87, 10.972, 22.624], [-4.11, 17.068, 22.624], [-6.046, 14.935, 22.624], [-7.981, 12.801, 22.624], [-6.222, 18.897, 22.624], [-8.157, 16.763, 22.624], [-10.093, 14.63, 22.624], [-8.333, 20.726, 22.624], [-10.269, 18.592, 22.624], [-12.204, 16.459, 22.624], [-10.445, 22.554, 22.624], [-12.38, 20.421, 22.624], [-14.316, 18.287, 22.624], [-4.022, 15.087, 22.624], [-5.958, 12.954, 22.624], [0.025, 15.392, 22.624], [-6.134, 16.916, 22.624], [-8.069, 14.782, 22.624], [-2.086, 17.22, 22.624], [-8.245, 18.744, 22.624], [-10.181, 16.611, 22.624], [-4.198, 19.049, 22.624], [-10.357, 20.573, 22.624], [-12.292, 18.44, 22.624], [-6.309, 20.878, 22.624], [-1.91, 13.258, 22.624], [-14.404, 20.268, 22.624], [-8.421, 22.706, 22.624]]}, "work_of_adhesion_is_capped": "The calculated work to part is larger than the metal's own work of cohesion, so the work of adhesion is the latter. The work to part is the interface's, and a margin of under about 0.1 J/m² doesn't settle which would break first.", "notes_on_the_results": {"warnings": ["The ceramic's top, from which the height is taken, is at its highest Ta, and 0.40 Å above the bare face's. Of the atoms in its outer 1 Å, 12 of 15 Ta have risen by 0.11 to 0.41 Å. The rest have kept their heights within 0.1 Å.", "To fit the cell, the film's area is reduced by over 5%. The metal's surface energy is that strained film's. The comparison with measurements used unstrained ones, so it doesn't test this one.", "The work to part, the contact angle and any cap on the work of adhesion are the strained film's too. A thick film or a drop would shed the strain, and its values would need a less strained cell."]}, "run_times": ["search of a film's placings with PET-MAD (210 atoms): 247 s on 16 vCPUs (AMD EPYC).", "r²SCAN+rVV10 relaxation of a slab, 5 runs (90 to 210 atoms): 48 to 896 s each on 16 vCPUs (AMD EPYC, Intel Xeon).", "r²SCAN+rVV10 relaxation of a metal's crystal and slab, 2 runs (16 atoms): 42 to 81 s each on 16 vCPUs (AMD EPYC, Intel Xeon)."]}